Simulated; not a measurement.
{"formula": "RbAgTiTe3", "space_group": "P2_1/m", "property": "orbital make-up of the electronic states", "method": {"name": "r²SCAN+rVV10, with Löwdin's projections of the states", "program": "our DFT code", "known_error": "In our tests on 61 crystals, our DFT code and VASP agreed within 0.05 eV on a centre and 1 point on a share nine times in ten, but another choice of orbitals often changes a share by 10 to 60% of itself, and typically moves a centre by 0.1 eV, or by 0.3 for an early metal's d and 0.7 for a metal's p."}, "notes": ["Our DFT code projects the states on free atoms' orbitals, made orthogonal by Löwdin's method, and our own script averages over energy, so counts and shares are approximate.", "A shell's centre is the mean energy of the middle 80% of its filled states, over all its element's atoms, and its marks are the means around their 10% and 90% points. Its count includes its share of the bonds, so a formally empty shell has one too.", "Energies are from the valence-band top, and states are counted down to −12 eV, or −17 for Rb 4p, Ti 3d, Te 5s and Te 5p. A shell may have gaps between its marks, so its centre is a mean and needn't be a level. Weight in a distant band can pull a mark far out, and the centre too.", "The shares of the highest filled and the lowest empty state are means over any states that are degenerate with them. Those within 0.3 eV can differ, since a flatter band nearby can outweigh that state.", "The rest of the states lies in shells that aren't named, such as most elements' outer s, or in no orbital, as between the atoms. Most metals' empty p shells aren't projected on, so their neighbours' counts and shares take in part of that weight.", "These states are calculated without spin–orbit coupling, which would split Rb 4p and Te 5p, and could mix or swap the make-up of the band edges.", "The remaining notes are on the crystal's structure and ground state.", "r²SCAN+rVV10 puts Cu's and Ag's filled d levels too high, so such a compound's gap is typically 0.6 to 1.1 eV too narrow, and can close.", "With spin–orbit coupling a gap in r²SCAN+rVV10 is usually too narrow, so it needn't be nearer the real one than the gap without."], "values": {"filled_shells": {"Rb 4p": {"electrons_per_atom": 6.0, "centre_eV": -11.86, "lower_mark_eV": -12.2, "upper_mark_eV": -11.4}, "Ag 4d": {"electrons_per_atom": 9.8, "centre_eV": -4.83, "lower_mark_eV": -5.5, "upper_mark_eV": -3.2}, "Ti 3d": {"electrons_per_atom": 2.7, "centre_eV": -2.38, "lower_mark_eV": -5.5, "upper_mark_eV": -0.9}, "Te 5s": {"electrons_per_atom": 1.8, "centre_eV": -11.25, "lower_mark_eV": -12.1, "upper_mark_eV": -8.8}, "Te 5p": {"electrons_per_atom": 4.7, "centre_eV": -2.71, "lower_mark_eV": -4.8, "upper_mark_eV": -1.0}}, "shares_within_0.3_eV_of_the_valence_band_top_percent": {"Te 5p": 60, "Ti 3d": 32, "Ag 4d": 5, "the rest": 2}, "shares_within_0.3_eV_of_the_conduction_band_bottom_percent": {"Ti 3d": 83, "Te 5p": 10, "Te 5s": 1, "the rest": 6}, "shares_of_the_highest_filled_state_percent": {"Te 5p": 54, "Ti 3d": 41, "Ag 4d": 4, "the rest": 1}, "shares_of_the_lowest_empty_state_percent": {"Ti 3d": 84, "Te 5p": 5, "Te 5s": 1, "the rest": 9}}, "structure": {"cell": {"a": 8.959, "b": 4.103, "c": 10.648, "beta": 112.21}, "sites": [["Rb", "2e", 0.2458, 0.25, 0.2186], ["Ag", "2e", 0.4318, 0.25, 0.8974], ["Ti", "2e", 0.8018, 0.25, 0.335], ["Te", "2e", 0.3942, 0.25, 0.629], ["Te", "2e", 0.7697, 0.25, 0.0712], ["Te", "2e", 0.9636, 0.25, 0.6225]], "relaxed_in": "r²SCAN+rVV10", "starting_structure": "a calculated one, made by putting other elements into a structure from the Materials Project or the Crystallography Open Database and relaxing it with the learned potential PET-OMat"}, "ground_state": {"method": "r²SCAN+rVV10", "program": "our DFT code", "energy_above_hull_meV_per_atom": 23, "magnetic_order": "none"}, "notes_on_the_results": {"notes": ["The highest energy at which Rb 4p holds most of the states is −11.57 eV, with no empty range between that and the next filled states.", "The remaining notes are on the crystal's structure and ground state.", "Spin–orbit coupling takes the ground state's density of states at the Fermi level from 0.00 to 0.04 per eV per atom."]}, "run_times": {"this_property": ["Our DFT code, r²SCAN+rVV10 single point with density of states (12 atoms, 84 k-points, 588-point k-mesh for the density of states): 59 s on 16 vCPUs (Intel Xeon)."]}}